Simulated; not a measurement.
{"formula": "ZrTaIr2", "space_group": "Pmma", "property": "Mössbauer parameters", "of": {"nucleus": "193Ir"}, "method": {"name": "r²SCAN", "program": "dft", "known_error": "These runs use's own PAW data, which differ from the ground state's."}, "notes": ["Spin–orbit coupling is left out, which can move the gradients at and beside Ta and Ir. In our tests it moved some heavy elements' by next to nothing, and Bi's in Bi₂Se₃ by over half."], "structure": {"cell": {"a": 6.875, "b": 2.934, "c": 6.737}, "sites": [["Zr", "2e", 0.25, 0, 0.004], ["Ta", "2e", 0.25, 0, 0.4567], ["Ir", "4j", 0.0363, 0.5, 0.7225]], "relaxed_in": "r²SCAN", "starting_structure": "a calculated one from the Alexandria database"}, "values": {"sites": {"Ir": {"isomer_shift_mm_per_s": 1.22, "quadrupole_splitting_mm_per_s": 2.33, "Vzz_1e21_V_per_m2": 14.3, "asymmetry": 0.58, "Vzz_axis": "along c (towards a neighbouring Ir)"}}}, "ground_state": {"method": "r²SCAN", "program": "dft", "energy_above_hull_meV_per_atom": 84, "magnetic_order": "none"}, "notes_on_the_results": {"notes": ["The parameters are for atoms at rest. Velocities are for the γ ray of 73 keV. The splitting has the sign of eQVzz, for the ground level's tabulated quadrupole moment Q of +751 mb (Stone, IAEA, INDC(NDS)-0833, 2021).", "By Löwdin's projections in the DFT code, Ir's d orbitals hold 7.95 electrons, and dxy + dx²−y² − (dxz + dyz)/2 − dz² is −0.06, with z along the axis of Vzz. These counts move charge from anions to cations, so they compare only between sites with like neighbours, and to about 0.03 electron. A positive imbalance makes Vzz more positive, but uneven p orbitals, which aren't counted, often outweigh it.", "The isomer shift is against Ir metal, from the density at the nucleus by a straight line that is fitted to the measured shifts of 7 sites. So few sites make the known error itself unsure, and five of them are complex ions, which we calculated in salts of our own choice."]}, "run_times": {"this_property": ["r²SCAN single point with electric field gradients (8 atoms, 2,880 k-points): 5.0 min on 4 vCPUs (Intel Xeon).", "r²SCAN single point with electric field gradients on a coarser k-mesh as a check (8 atoms, 1,344 k-points): 2.5 min on 4 vCPUs (Intel Xeon).", "r²SCAN single point (8 atoms, 600 k-points): 51 s on 4 vCPUs (Intel Xeon).", "Together these used 33 vCPU-minutes."]}}